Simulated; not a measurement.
{"material": "amorphous SiO₂/largely crystalline HfO₂ with an oxide layer of 50% Po and 50% Th", "family": "dipole layers between amorphous silica and largely crystalline hafnia", "design": {"dopant": "Th", "codopant": "Po", "share": 50}, "added_cations_1e14_per_cm2": {"Po": 3.63, "Th": 3.63}, "method": "Learned potentials made this structure. NEP89 quenched the two films, and PET-MAD relaxed them, and then, with every mass set to 25 u, melted the middle of the stack at 5000 K, held it at 3200 K for 4.5 ps, cooled it to 1400 K in 9 ps and then to 100 K, and relaxed it. r²SCAN at 500 eV (PAW, Γ point, dipole correction) then relaxed it for up to 12 steps, towards 0.12 eV/Å. Atoms tagged 0 stayed where the potentials put them, and those tagged 2 moved as one body. The undoped stacks' and crystalline oxides' values were calculated beforehand in the DFT code, with the same PAW files. A threshold shift is the vacuum step of a blank, which is the same stack with a layer of HfO₂, less this stack's.", "check_against_measurements": "This method missed its check: for six elements, differences between mean shifts were 0.32 V off, where 0.25 was allowed and predicting no change gives 0.44. That supports a large change's direction, and not its size. The other quantities are unchecked. No measured shift was compared for Po. No measured shift was compared for Th.", "limits": "There is no silicon channel, gate metal or fixed charge, and the layer was put at the interface by hand. The potentials have no explicit long-range electrostatics. PET-MAD's energies favour large dipoles more than r²SCAN's do, so it probably exaggerates differences between layers. The slab's free faces can set its gap. The melt's height is fixed by an assumed volume for each oxide, which the added thickness mostly repeats.", "note": "This is one small glass. Its step scatters from glass to glass by 0.6 to 1.2 V, depending on the layer, so only the mean of many is a prediction. A state's shares are as the DFT code divides it among the atoms, and another division would give other shares.", "zero_of_the_shifts": "The blank only adds HfO₂ to HfO₂, which should shift nothing, yet its vacuum step lies 0.26 ± 0.05 V from that of the stack with no layer, for an unknown cause. So the zero of these shifts is unsure by about that much, and those from the blank were mostly more negative than the measured ones.", "threshold_shift_of_all_cells_V": {"mean": -0.834, "standard_error": 0.07, "cells": 127, "mean_from_the_stack_with_no_layer": -0.569}, "r2SCAN": {"vacuum_step_hafnia_less_silica_eV": -1.55, "slab_gap_eV": 3.012, "highest_filled_state_shares": {"O": 0.9, "Si": 0.01, "Hf": 0.02, "Po": 0.06, "Th": 0.01}, "lowest_empty_state_shares": {"O": 0.45, "Si": 0.02, "Hf": 0.0, "Po": 0.5, "Th": 0.02}, "threshold_shift_V": 0.049, "largest_force_left_eV_per_angstrom": 0.08, "dopants": {"Po": {"effective_coordination_number": 3.44, "oxygen_bond_angstrom": 2.066, "share_of_its_oxygens_on_Si": 0.4, "share_of_its_oxygens_on_Hf": 0.2}, "Th": {"effective_coordination_number": 6.19, "oxygen_bond_angstrom": 2.372, "share_of_its_oxygens_on_Si": 0.43, "share_of_its_oxygens_on_Hf": 0.39}}, "Si_O_Si_bridges": 41, "oxygens_on_one_Si": 14, "O_O_bonds": 0}, "structure_from_the_learned_potentials": {"cell_angstrom": [10.5, 10.5, 30.0], "elements": "O Si O O O O Si O O O Si O O O Si O O Si O Si O Si O O O Si O Si Si O Si Si O O O O Si O O O O O Si O O O O O Si Si Si Si O O O O O O O O Si O O Si Si Si O O Si O Si O O Hf O Hf Hf Hf Hf O Hf O Hf Hf O O Hf O Hf O Hf O Hf O O Hf O O O Hf O Hf O O O O O O O O O O Hf O O O O O O O O O O O Hf Hf Hf O Hf O O Hf O O O O Hf O Hf O Hf O O O Po Th Th O O O O O Th Th Po O O O O O O O O O O O Po Po", "tags": "010100001001101001000101011101000010001111011110110101011011111010010011112211221221121212112222111112212221122121222111122212211112121112222121111111111111111111111111", "positions_angstrom": [[2.121, 7.28, 5.467], [6.788, 8.619, 10.185], [10.264, 1.556, 8.202], [3.989, 3.641, 10.495], [2.691, 8.242, 7.956], [8.355, 8.876, 7.021], [4.831, 10.38, 6.35], [0.05, 10.174, 6.241], [4.64, 0.026, 12.663], [6.27, 8.581, 8.589], [0.687, 0.964, 6.978], [1.772, 7.326, 10.053], [1.441, 2.713, 10.198], [10.127, 7.461, 5.838], [8.622, 6.514, 11.738], [0.096, 8.623, 8.254], [5.405, 4.219, 6.617], [5.25, 4.718, 10.268], [1.073, 3.748, 7.807], [0.381, 2.865, 8.961], [3.674, 9.359, 5.772], [10.413, 3.033, 14.416], [3.021, 3.514, 5.944], [5.814, 8.049, 13.686], [0.8, 4.905, 5.483], [3.499, 0.961, 13.416], [5.92, 1.919, 18.513], [2.943, 2.46, 10.812], [0.868, 6.426, 6.05], [8.137, 6.634, 16.892], [1.425, 3.586, 6.231], [3.498, 0.993, 8.573], [4.831, 1.484, 5.876], [4.603, 10.494, 7.943], [8.736, 6.976, 13.272], [6.742, 6.724, 6.86], [9.913, 8.779, 6.791], [4.023, 2.496, 8.175], [3.364, 1.01, 10.159], [9.932, 4.559, 14.34], [2.218, 5.508, 15.2], [6.656, 3.852, 10.099], [6.857, 8.356, 7.103], [1.51, 2.986, 14.852], [10.074, 6.732, 11.049], [9.496, 3.538, 9.604], [5.427, 8.67, 11.097], [1.055, 6.288, 7.669], [2.032, 4.089, 15.944], [9.686, 3.395, 17.237], [1.317, 7.613, 8.559], [4.954, 8.926, 12.604], [0.813, 2.128, 5.828], [7.588, 7.291, 10.718], [2.126, 0.716, 7.721], [1.886, 6.166, 12.448], [8.013, 0.514, 17.038], [6.137, 9.443, 6.107], [0.97, 8.671, 12.163], [8.384, 4.898, 11.634], [1.06, 7.133, 11.479], [9.733, 2.499, 15.873], [1.36, 8.265, 14.721], [5.452, 5.758, 7.23], [1.973, 8.929, 13.399], [3.242, 7.932, 6.439], [4.287, 6.706, 6.623], [2.278, 10.482, 13.837], [4.372, 2.923, 6.632], [5.309, 5.519, 8.837], [8.201, 3.682, 10.6], [3.449, 3.653, 16.592], [7.881, 2.119, 20.304], [7.719, 5.808, 18.605], [2.579, 3.454, 22.512], [4.329, 4.868, 22.998], [4.342, 5.928, 19.323], [9.607, 3.507, 20.4], [4.328, 10.115, 23.011], [6.083, 5.98, 22.718], [6.134, 8.44, 20.35], [9.578, 3.45, 22.516], [0.828, 4.866, 22.998], [2.586, 8.48, 20.454], [0.868, 4.621, 20.859], [2.578, 0.728, 22.715], [9.569, 8.653, 20.469], [4.328, 8.742, 24.483], [0.808, 0.718, 19.157], [7.825, 3.493, 24.471], [4.252, 0.6, 18.98], [2.865, 7.258, 18.716], [9.58, 2.2, 24.1], [2.578, 8.702, 22.528], [4.325, 3.496, 24.469], [0.83, 10.114, 23.011], [5.016, 4.022, 13.967], [9.509, 10.12, 19.107], [0.671, 7.113, 17.216], [1.019, 5.943, 18.782], [5.921, 7.108, 18.674], [7.831, 4.866, 23.001], [0.828, 6.3, 24.529], [7.751, 9.811, 20.897], [4.329, 1.057, 24.528], [6.076, 3.456, 22.514], [6.076, 8.703, 22.528], [0.731, 2.115, 20.646], [9.951, 2.414, 18.522], [0.829, 1.056, 24.53], [0.832, 3.494, 24.469], [2.984, 2.132, 12.405], [2.579, 7.447, 24.107], [4.367, 2.123, 20.556], [7.834, 6.3, 24.532], [9.578, 0.723, 22.72], [6.081, 0.728, 22.718], [0.708, 7.411, 20.188], [9.005, 8.671, 15.52], [0.625, 0.012, 17.03], [0.845, 9.879, 20.915], [9.58, 5.978, 22.714], [9.577, 8.7, 22.527], [4.329, 6.301, 24.527], [6.085, 3.213, 20.324], [7.827, 10.114, 23.013], [6.079, 2.204, 24.098], [9.655, 5.147, 19.061], [2.555, 3.205, 20.391], [2.357, 9.815, 18.986], [4.377, 7.317, 20.77], [2.58, 2.204, 24.097], [4.262, 9.84, 20.761], [2.578, 5.98, 22.713], [2.663, 4.717, 18.982], [3.437, 8.307, 12.916], [7.659, 0.577, 19.005], [7.829, 1.055, 24.533], [9.58, 7.446, 24.107], [0.829, 8.741, 24.483], [6.081, 7.449, 24.109], [6.066, 9.858, 18.95], [7.824, 8.74, 24.485], [5.802, 5.758, 15.701], [6.178, 7.719, 15.863], [3.898, 5.86, 13.556], [2.451, 8.841, 16.82], [10.082, 1.918, 13.322], [8.028, 2.25, 11.399], [4.131, 7.737, 15.81], [7.753, 4.602, 20.788], [5.049, 5.636, 11.578], [9.978, 6.656, 15.192], [5.664, 3.498, 16.475], [6.129, 2.3, 13.322], [4.494, 1.578, 14.549], [7.076, 2.606, 15.015], [7.53, 0.394, 13.369], [2.529, 1.832, 18.844], [8.047, 7.395, 20.0], [7.697, 9.938, 10.509], [3.995, 10.382, 17.142], [8.176, 3.997, 17.365], [4.411, 4.621, 20.882], [0.651, 4.302, 17.031], [5.906, 4.58, 18.703], [8.901, 0.492, 11.943], [9.48, 0.114, 15.734]]}, "structure_after_r2SCAN": {"cell_angstrom": [10.5, 10.5, 30.0], "elements": "O Si O O O O Si O O O Si O O O Si O O Si O Si O Si O O O Si O Si Si O Si Si O O O O Si O O O O O Si O O O O O Si Si Si Si O O O O O O O O Si O O Si Si Si O O Si O Si O O Hf O Hf Hf Hf Hf O Hf O Hf Hf O O Hf O Hf O Hf O Hf O O Hf O O O Hf O Hf O O O O O O O O O O Hf O O O O O O O O O O O Hf Hf Hf O Hf O O Hf O O O O Hf O Hf O Hf O O O Po Th Th O O O O O Th Th Po O O O O O O O O O O O Po Po", "tags": "010100001001101001000101011101000010001111011110110101011011111010010011112211221221121212112222111112212221122121222111122212211112121112222121111111111111111111111111", "positions_angstrom": [[2.121, 7.28, 5.467], [6.775, 8.581, 10.157], [10.264, 1.556, 8.202], [3.969, 3.633, 10.504], [2.691, 8.242, 7.956], [8.355, 8.876, 7.021], [4.831, 10.38, 6.35], [0.05, 10.174, 6.241], [4.595, -0.008, 12.602], [6.27, 8.581, 8.589], [0.687, 0.964, 6.978], [1.776, 7.288, 10.038], [1.422, 2.703, 10.204], [10.127, 7.461, 5.838], [8.569, 6.464, 11.641], [0.096, 8.623, 8.254], [5.405, 4.219, 6.617], [5.228, 4.717, 10.259], [1.073, 3.748, 7.807], [0.381, 2.865, 8.961], [3.674, 9.359, 5.772], [10.362, 3.012, 14.23], [3.021, 3.514, 5.944], [5.732, 8.048, 13.66], [0.8, 4.905, 5.483], [3.475, 0.915, 13.389], [5.751, 1.921, 18.277], [2.923, 2.451, 10.808], [0.868, 6.426, 6.05], [7.953, 6.59, 16.681], [1.425, 3.586, 6.231], [3.498, 0.993, 8.573], [4.831, 1.484, 5.876], [4.603, 10.494, 7.943], [8.626, 6.99, 13.149], [6.742, 6.724, 6.86], [9.913, 8.779, 6.791], [4.023, 2.496, 8.175], [3.356, 1.006, 10.156], [9.892, 4.536, 14.141], [2.154, 5.477, 15.122], [6.609, 3.814, 10.076], [6.857, 8.356, 7.103], [1.446, 2.948, 14.712], [10.037, 6.667, 10.975], [9.487, 3.554, 9.562], [5.418, 8.643, 11.058], [1.055, 6.288, 7.669], [1.945, 4.046, 15.812], [9.552, 3.363, 17.004], [1.317, 7.613, 8.559], [4.909, 8.893, 12.546], [0.813, 2.128, 5.828], [7.55, 7.216, 10.604], [2.126, 0.716, 7.721], [1.816, 6.17, 12.433], [7.834, 0.556, 16.784], [6.137, 9.443, 6.107], [0.903, 8.677, 12.042], [8.334, 4.85, 11.59], [1.006, 7.103, 11.429], [9.643, 2.468, 15.655], [1.224, 8.228, 14.566], [5.452, 5.758, 7.23], [1.909, 8.9, 13.283], [3.242, 7.932, 6.439], [4.287, 6.706, 6.623], [2.248, 10.431, 13.794], [4.372, 2.923, 6.632], [5.309, 5.519, 8.837], [8.172, 3.65, 10.534], [3.361, 3.589, 16.451], [7.706, 2.125, 20.05], [7.551, 5.78, 18.404], [2.392, 3.456, 22.25], [4.142, 4.87, 22.736], [4.165, 5.923, 19.056], [9.424, 3.487, 20.152], [4.142, 10.118, 22.749], [5.896, 5.982, 22.456], [5.95, 8.454, 20.09], [9.391, 3.453, 22.254], [0.642, 4.868, 22.736], [2.412, 8.472, 20.213], [0.694, 4.626, 20.599], [2.392, 0.73, 22.453], [9.384, 8.649, 20.214], [4.141, 8.744, 24.221], [0.627, 0.708, 18.913], [7.638, 3.495, 24.208], [4.064, 0.598, 18.724], [2.673, 7.253, 18.497], [9.393, 2.202, 23.838], [2.391, 8.704, 22.266], [4.138, 3.498, 24.207], [0.643, 10.116, 22.749], [4.932, 3.942, 13.825], [9.32, 10.105, 18.849], [0.476, 7.114, 17.039], [0.841, 5.933, 18.59], [5.732, 7.126, 18.362], [7.644, 4.868, 22.739], [0.642, 6.302, 24.267], [7.563, 9.815, 20.638], [4.143, 1.059, 24.266], [5.889, 3.458, 22.252], [5.89, 8.706, 22.266], [0.548, 2.117, 20.409], [9.777, 2.385, 18.292], [0.643, 1.058, 24.268], [0.645, 3.497, 24.206], [2.953, 2.092, 12.393], [2.392, 7.449, 23.845], [4.18, 2.124, 20.305], [7.648, 6.302, 24.269], [9.392, 0.725, 22.458], [5.894, 0.731, 22.455], [0.524, 7.418, 19.97], [8.864, 8.67, 15.428], [0.463, 0.018, 16.817], [0.65, 9.881, 20.659], [9.393, 5.98, 22.451], [9.39, 8.702, 22.264], [4.142, 6.304, 24.265], [5.897, 3.21, 20.079], [7.641, 10.116, 22.751], [5.892, 2.206, 23.836], [9.48, 5.143, 18.842], [2.37, 3.197, 20.139], [2.193, 9.818, 18.762], [4.214, 7.308, 20.506], [2.393, 2.207, 23.835], [4.101, 9.831, 20.504], [2.391, 5.983, 22.451], [2.492, 4.719, 18.749], [3.372, 8.29, 12.807], [7.485, 0.58, 18.748], [7.642, 1.057, 24.271], [9.394, 7.449, 23.845], [0.642, 8.744, 24.221], [5.894, 7.451, 23.847], [5.901, 9.852, 18.678], [7.638, 8.742, 24.222], [5.638, 5.733, 15.517], [6.001, 7.673, 15.839], [3.858, 5.877, 13.538], [2.263, 8.829, 16.626], [10.074, 1.873, 13.146], [8.005, 2.191, 11.266], [3.962, 7.694, 15.685], [7.563, 4.608, 20.523], [5.04, 5.645, 11.553], [9.816, 6.637, 15.049], [5.574, 3.432, 16.258], [6.047, 2.288, 13.166], [4.51, 1.522, 14.49], [7.089, 2.648, 14.758], [7.524, 0.364, 13.244], [2.337, 1.829, 18.603], [7.846, 7.398, 19.752], [7.707, 9.875, 10.46], [3.824, 10.386, 16.902], [8.048, 3.968, 17.138], [4.245, 4.627, 20.619], [0.526, 4.262, 16.857], [5.746, 4.58, 18.453], [8.882, 0.47, 11.829], [9.313, 0.094, 15.523]]}, "run_times": ["melt and quench of 2 cells with the learned potential PET-MAD, 64 runs (168 atoms): 4,283 to 6,099 s each on 4 vCPUs (AMD EPYC).", "r²SCAN relaxation, 128 runs (168 atoms): 510 to 3,477 s each on 16 vCPUs (AMD EPYC, Intel Xeon).", "HSE06 single point, 4 runs (168 atoms): 760 to 1,526 s each on 16 vCPUs (AMD EPYC, Intel Xeon)."]}